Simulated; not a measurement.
{"formula": "MgZnTe2", "space_group": "I-42d", "property": "point defect", "of": {"defect": "Al on Mg's site"}, "method": {"name": "r²SCAN+rVV10 supercell at one k-point, searched from several starting structures in PBEsol, corrected for its size, and set against HSE06's band edges", "program": "VASP 6.6.1, with our DFT code for the band edges and the permittivity, and pydefect 0.10.1 for the correction", "known_error": "Twenty donors' levels were 0.15 eV from measured ones on average, but the seven deeper than 0.1 eV were 0.4 off and the worst 1.4; formation energies were 0.5 eV off for Schottky and Frenkel pairs, nearly all in halides, and a like calculation of neutral oxygen vacancies was 0.8 eV off."}, "notes": ["Charges from +1 to −1 were calculated, in a supercell of 48 atoms whose images lie 11.7 Å apart. There, at one mean-value k-point, away from Γ, VASP relaxed eleven defect structures with PBEsol, and then, with r²SCAN+rVV10, the best at each charge that the defect held. A relaxation stops, often at its first step in the second functional, once it is predicted to gain under 4 meV more in the first or 8 meV in the second, and that gain is counted. One that runs out of steps may have up to 50 meV left. The size correction (after Kumagai and Oba) uses a static permittivity of 8.6 to 8.7 by axis.", "The remaining notes are on the crystal's structure and ground state.", "The gap in r²SCAN+rVV10 is typically 20 to 30% too narrow, by our tests.", "With spin–orbit coupling a gap in r²SCAN+rVV10 is usually too narrow, so it needn't be nearer the real one than the gap without."], "caution": "Some of these results are doubtful; see the notes after them.", "structure": {"cell": {"a": 6.289, "c": 12.42}, "sites": [["Mg", "4a", 0, 0, 0], ["Zn", "4b", 0, 0, 0.5], ["Te", "8d", 0.2686, 0.25, 0.125]], "relaxed_in": "r²SCAN+rVV10", "starting_structure": "a calculated one from the Alexandria database"}, "values": {"host_band_gap_eV": 2.79, "stable_charges": null, "transition_levels": [{"charges": "+1/0", "above_valence_band_eV": null, "below_conduction_band_eV": null}, {"charges": "0/-1", "above_valence_band_eV": null, "below_conduction_band_eV": null}], "formation_energy_with_fermi_level_at_valence_band_top_eV": {"+1": -1.16, "0": null, "-1": 3.69}, "formation_energy_with_fermi_level_in_mid_gap_eV": null, "growth_for_these_energies": {"favours_the_defect": "most", "chemical_potentials_from_elements_at_0_K_eV": {"Al": 0.0, "Mg": -1.13}, "in_equilibrium_with": ["the phases into which the crystal would decompose, in its place", "elemental Al", "solid MgTe from the Materials Project", "solid ZnTe from the Materials Project", "solid ZnAl₂Te₄ from the Materials Project"]}, "unpaired_electrons": {"+1": 0, "0": 1, "-1": 0}}, "ground_state": {"method": "r²SCAN+rVV10", "program": "our DFT code", "energy_above_hull_meV_per_atom": 16, "magnetic_order": "none"}, "notes_on_the_results": {"notes": ["Aligned by the mean electrostatic potential, HSE06's valence-band top lies 0.27 eV below r²SCAN+rVV10's, and its conduction-band bottom 0.09 eV above r²SCAN+rVV10's, whose gap is 2.43 eV with the supercell's settings. These values leave out spin–orbit coupling, which narrows the ground state's gap by 0.26 eV. Unless it is said below, a deep level stays put while those edges move, so its depth changes by that edge's shift.", "At a charge of +1, it has 4 Te at 2.66 Å, where Mg had 4 Te at 2.78 Å. At a charge of −1, it has 3 Te at 2.78 to 2.89 Å, 1 Mg at 2.92 Å and 2 Zn at 3.14 Å, where Mg had 4 Te at 2.78 Å (of which 1 Te is now 4.39 Å away), and lies 1.9 Å off the site. At a charge of 0 the defect has the localised electron. 29% of its orbital is on one Al, with 39% in all on three Te nearby. The Al's 4 bonds to Te, of 2.66 Å, lengthen by 0.11 Å. The Al moves 0.18 Å relative to those neighbours.", "These energies put the crystal 16 meV per atom above its competing phases of other formulas, which is within the functional's error, so it is taken as level with them, which narrows the chemical potentials' range or fixes them.", "The following capture's numbers are only for information, and aren't settled, since the energy of one of its two charges isn't. At a charge of 0 the defect can capture a hole from the valence-band top, which frees 2.37 eV. The atoms then move, by 5.0 amu^½ Å in mass-weighted distance, and give 0.45 eV to phonons, so the emission peaks at 1.91 eV. Of that relaxation, 0.08 eV is the correction for the cell's size, mostly for the ions' polarisation beyond it. The motion and its forces are only those within the cell. By the forces that set off that motion, the phonons' mean energy is 18 meV, and so the Huang–Rhys factor is 25. That makes the band 0.21 eV wide at half its height in the cold, and 0.37 eV at 300 K. The two states' parabolas cross 2.0 eV up, which is the classical barrier to capture without light. Any error in HSE06's gap passes into these energies.", "At a charge of 0 the electron is loosely trapped. In our tests such ones came out up to 1.1 eV deeper than in HSE06, so that charge's energy and levels aren't settled. That charge may be the lowest in mid-gap, so the energy there isn't settled.", "These numbers aren't settled, and are only for information. The charges that came out stable are +1, 0 and −1. With the Fermi level at the valence-band top, the formation energy came out at 1.20 eV at a charge of 0. A localised carrier's energy is from an orbital of the distorted cell without it, and moves with its band edge from r²SCAN to HSE06. Counted from the valence-band top, the runs put the level (+1/0) at 2.37 eV and the level (0/−1) at 2.48 eV. In mid-gap the formation energy came out at 0.23 eV.", "With the Fermi level less than 1.16 eV above the valence-band top its energy is below zero, so it would form until it had pushed the Fermi level back.", "Only the nearest neighbours are listed, so longer bonds may be left out. HSE06 often makes so wide a gap too narrow, by a few tenths of an eV or, in the widest, by over 2 eV, so levels may lie further from one edge or both than is given, and one just inside the true gap may be missed. The edges' error also passes into the formation energies of charged states, and of those with a shallow or localised carrier."]}, "run_times": {"this_property": ["Our DFT code, r²SCAN single point, 2 runs (8 atoms): 8 s (36 k-points) and 10 s (147 k-points) on 4 vCPUs (AMD EPYC).", "Our DFT code, r²SCAN single point with band energies, 3 runs (8 atoms): from 8 s (36 k-points, bands at 3 k-points) to 14 s (36 k-points, bands at 39 k-points) on 4 vCPUs (AMD EPYC), summing to 34 s.", "Our DFT code, HSE06 single point with band energies (8 atoms, 75 k-points, bands at 3 k-points): 77 s on 16 vCPUs (AMD EPYC).", "Our DFT code, r²SCAN DFPT Γ-point phonons, permittivity and Born charges with their ground state (8 atoms, 75 k-points, further k-points of its own for the field's response): 46 s on 16 vCPUs (AMD EPYC).", "pydefect, finite-size charge corrections, 14 runs: 2 to 3 s each on 4 vCPUs, summing to 30 s.", "Its runs, timed or not, include those on the perfect crystal, and any on an element, but not those behind its hull of competing phases."]}}